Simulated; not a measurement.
{"formula": "K2NpI2Cl4", "space_group": "C2/m", "property": "magnetic ground state among collinear orders", "method": {"name": "r²SCAN+rVV10", "program": "dft", "known_error": "On compounds of Ce, Yb and the actinides in our tests, it told rightly whether a magnet has a net moment or is an antiferromagnet in 29 of 41, and gave moments to 30 of 43 that have no magnetic order."}, "notes": ["The moments are spins alone, and a site's is that within a sphere whose radius is about 0.4 of its atom's shortest bond.", "The values with spin–orbit coupling rest on a further run, with no atom moved and the spins started along c. All the others leave it out. A small change in an actinide's spin doesn't show that the coupling matters little.", "A partly filled 5f shell has several states in r²SCAN, and a calculation can end in one that is up to 0.1 eV per atom above the lowest, with another gap and another ranking of the magnetic orders. An order of the 5f electrons can distort a crystal far more here than it really does: in our tests it strained a cubic one by 3.5%.", "The moments on neptunium are the spins alone, without the orbital moment, which opposes the spin and is usually as large or larger. The real moments on neptunium, and their order, may be quite different, or they may vanish.", "r²SCAN puts the filled 5f levels of neptunium too high and the empty ones too low, so the real gap may be much wider than r²SCAN's, as it was by 1.5 to 2 eV in our tests of three dioxides.", "With spin–orbit coupling a gap in r²SCAN+rVV10 is usually too narrow, so it needn't be nearer the real one than the gap without."], "caution": "Some of these results are doubtful; see the notes after them.", "values": {"magnetic_order": "antiferromagnetic", "kind_of_order_is_decided_in_this_method": false, "net_moment_μB_per_formula_unit": 0.0, "site_moments_μB": {"Np": [2.9, -2.9], "I": [0.03, -0.03]}, "with_spin_orbit": {"sizes_of_spin_moments_μB": {"Np": 2.75}}, "without_it_on_the_same_k_points": {"sizes_of_spin_moments_μB": {"Np": 2.9}}, "list_of_orders_from_another_structure_or_filling": [{"order": "parallel spins", "energy_meV_per_magnetic_atom": 0}, {"order": "the ground state's order (spins opposed in all of the Np–Np pairs at 7.33 Å, half at 7.56 Å and half at 7.70 Å)", "energy_meV_per_magnetic_atom": 0.1}, {"order": "spins opposed in none of the Np–Np pairs at 7.33 Å, none at 7.56 Å and all at 7.70 Å", "energy_meV_per_magnetic_atom": 168}, {"order": "spins opposed in none of the Np–Np pairs at 7.33 Å, all at 7.56 Å and all at 7.70 Å", "energy_meV_per_magnetic_atom": 169}]}, "structure": {"cell": {"a": 13.232, "b": 7.333, "c": 7.783, "beta": 124.66}, "sites": [["K", "4i", 0.2453, 0, 0.7957], ["Np", "2a", 0, 0, 0], ["I", "4i", 0.2649, 0, 0.362], ["Cl", "8j", 0.0537, 0.2473, 0.8243]], "relaxed_in": "r²SCAN+rVV10", "starting_structure": "a calculated one from the Alexandria database"}, "ground_state": {"method": "r²SCAN+rVV10", "program": "dft", "energy_above_hull_meV_per_atom": 38}, "notes_on_the_results": {"notes": ["By their coarse meshes of k-points, the list's energies can be several meV off.", "The runs in the list of orders had another structure, spin state or filling of the orbitals than the ground state, so their energies don't measure the coupling of its spins.", "The crystal's relaxation began in space group I4/mmm with 9 atoms in the primitive cell, and didn't keep that symmetry.", "The magnetic order is undecided, since the lowest states are too close to rank with confidence. One of them has a net moment of 3.0 μB per formula unit, and the values are for another. Spins are opposed in all of the Np–Np pairs at 7.33 Å and in half at 7.56 Å. The spins form alternating (1 −1 0) layers, 6.1 Å apart. In the usual tetragonal axes of the undistorted crystal, they are (101) layers. With its spins parallel, the net moment is 3.00 μB per formula unit, which counts the spin outside the spheres too.", "No state is clearly lower than this one, of those found from 14 collinear starts. The list's distances and energies, per Np, are from rougher runs with fewer k-points, on one structure close to the final one. With the two compared states relaxed and with the full k-points, this state lies 0.1 meV per Np above parallel spins. That is within these runs' error. The gap depends on the order: in r²SCAN+rVV10, though on other k-points, another state, with a net moment of 3.0 μB per formula unit, has a gap that is about 0.1 eV narrower. The list leaves out further states."]}}